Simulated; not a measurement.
{"formula": "Ca3Pb", "space_group": "Pm-3m", "property": "phonon-limited electrical resistivity", "method": {"name": "An attempt at harmonic phonons and their coupling to the electrons by linear response in r²SCAN, without spin–orbit coupling", "program": "dft", "known_error": "In our tests it gave 0.35 to 1.6 times the measured resistivities of 37 compounds, and typically 0.85 times."}, "caution": "The crystal's structure or ground state is in some doubt; see the notes after the results.", "structure": {"cell": {"a": 5.04}, "sites": [["Ca", "3c", 0, 0.5, 0.5], ["Pb", "1a", 0, 0, 0]], "relaxed_in": "r²SCAN", "starting_structure": "a calculated one from the Materials Project"}, "values": {"resistivity_300K_microohm_cm": null}, "ground_state": {"method": "r²SCAN", "program": "dft", "energy_above_hull_meV_per_atom": 53, "magnetic_order": "none"}, "notes_on_the_results": {"notes": ["No value is given. On its mesh of k-points, and without spin–orbit coupling, r²SCAN gives it a gap of about 0.2 eV, so the linear response wasn't started. The crystal may be a semiconductor, or a semimetal whose small pockets that mesh misses.", "The remaining notes are on the crystal's structure and ground state.", "Only estimates put some other structures of this formula higher, so one may still be lower. They rest partly on a stored DFT result in the DFT code's r²SCAN+rVV10, shifted by a fit to the scale of the DFT code's r²SCAN, and partly on a structure that a learned potential relaxed, and DFT didn't.", "The ground state's bands, in r²SCAN, touch or overlap only slightly, and that functional can close a real gap.", "Spin–orbit coupling takes the ground state's density of states at the Fermi level from 0.07 to 0.02 per eV per atom."]}, "run_times": {"this_property": ["r²SCAN single point, 2 runs (4 atoms): 7 s (5×5×5 k-mesh) and 14 s (500 k-points) on 4 vCPUs (Intel Xeon).", "r²SCAN relaxation, 2 runs (4 atoms, 2 steps): 7 s (128 k-points) and 9 s (500 k-points) on 4 vCPUs (Intel Xeon).", "Together these used 2.5 vCPU-minutes."]}}